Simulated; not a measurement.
{"formula": "ZnSiAs2", "space_group": "R3m", "property": "orbital make-up of the electronic states", "method": {"name": "r²SCAN, with Löwdin's projections of the states", "program": "our DFT code", "known_error": "In our tests on 61 crystals, our DFT code and VASP agreed within 0.05 eV on a centre and 1 point on a share nine times in ten, but another choice of orbitals often changes a share by 10 to 60% of itself, and typically moves a centre by 0.1 eV, or by 0.3 for an early metal's d and 0.7 for a metal's p."}, "notes": ["Our DFT code projects the states on free atoms' orbitals, made orthogonal by Löwdin's method, and our own script averages over energy, so counts and shares are approximate.", "A shell's centre is the mean energy of the middle 80% of its filled states, over all its element's atoms, and its marks are the means around their 10% and 90% points. Its count includes its share of the bonds, so a formally empty shell has one too.", "In our tests against measurement (in arXiv:1505.05245 and arXiv:2007.11150), r²SCAN put the d states of Zn and Cd 1.6 to 3.2 eV too high.", "Energies are from the Fermi level, and states are counted down to −17 eV. A shell may have gaps between its marks, so its centre is a mean and needn't be a level. Weight in a distant band can pull a mark far out, and the centre too.", "Densities of states are of both spins, and are converged to about 5%, except beside narrow peaks and in dips. Those at the Fermi level are averaged over about 0.1 eV, so beside a steep edge they take in its tail.", "The rest of the states lies in shells that aren't named, such as most elements' outer s, or in no orbital, as between the atoms. Most metals' empty p shells aren't projected on, so their neighbours' counts and shares take in part of that weight."], "caution": "The crystal's structure or ground state is in some doubt; see the notes after the results.", "structure": {"cell": {"a": 3.956, "c": 19.28}, "sites": [["Zn", "3a", 0, 0, 0], ["Si", "3a", 0, 0, 0.4842], ["As", "3a", 0, 0, 0.3658], ["As", "3a", 0, 0, 0.8685]], "relaxed_in": "r²SCAN", "starting_structure": "a calculated one from the Materials Project"}, "values": {"filled_shells": {"Zn 3d": {"electrons_per_atom": 10.0, "centre_eV": -7.3, "lower_mark_eV": -7.6, "upper_mark_eV": -6.8}, "Si 3p": {"electrons_per_atom": 2.4, "centre_eV": null, "lower_mark_eV": null, "upper_mark_eV": -2.7}, "As 4s": {"electrons_per_atom": 1.7, "centre_eV": -11.53, "lower_mark_eV": -13.3, "upper_mark_eV": -5.4}, "As 4p": {"electrons_per_atom": 4.0, "centre_eV": -3.61, "lower_mark_eV": -7.4, "upper_mark_eV": -1.2}}, "states_at_the_fermi_level_per_eV_per_atom": 0.094, "mean_states_per_eV_per_atom_in_ranges_from_the_fermi_level": {"−1.5 to 0 eV": 0.24, "−0.3 to 0 eV": 0.098, "0 to 0.3 eV": 0.094, "0 to 1.5 eV": 0.24}, "shares_at_the_fermi_level_percent": {"As 4p": 56, "Si 3p": 16, "As 4s": 7, "Zn 3d": 2, "the rest": 18}, "states_at_the_fermi_level_per_eV_per_atom_of_its_element": {"Zn 3d": 0.009, "Si 3p": 0.061, "As 4s": 0.014, "As 4p": 0.11}}, "ground_state": {"method": "r²SCAN", "program": "our DFT code", "energy_above_hull_meV_per_atom": 110, "magnetic_order": "none"}, "notes_on_the_results": {"notes": ["Part of Si 3p lies far down, among the s bands, which pull its lower mark down to −12.2 eV, and can pull its centre too, which comes out at −5.49 eV, so neither is given as a value.", "Within 1.5 eV of the Fermi level the density of states, per eV and atom and averaged over about 0.1 eV, is highest (0.45) at the lower end of that range. Within 1.5 eV of the Fermi level it is lowest (0.074) at −0.05 eV.", "The remaining notes are on the crystal's structure and ground state.", "The crystal lies 110 meV per atom above another structure of this formula, one from the Materials Project in space group I-42d."]}, "run_times": {"this_property": ["Our DFT code, r²SCAN single point with density of states (4 atoms, 11×11×11 k-mesh, 19×19×19 k-mesh for the density of states): 18 s on 16 vCPUs (AMD EPYC)."]}}